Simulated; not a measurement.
{"formula": "ZrSeS2", "space_group": "P2_1/m", "property": "band gap under pressure", "method": {"name": "r²SCAN+rVV10, from cells of slightly less and more volume with the shape and atoms relaxed, at 0 K", "program": "dft", "known_error": "In our tests of r²SCAN on nine mostly stiff crystals without moments, the gap's dE/d ln V was on average 1.0 eV from the measured one and its dE/dP 7 meV per GPa, though a soft crystal's error per GPa can be many times that."}, "notes": ["Its molecules, chains or layers are only weakly bound to one another, so the modulus, and any slope per GPa, is rough."], "caution": "The crystal's structure or ground state is in some doubt; see the notes after the results.", "values": {"gap_slope_with_pressure_meV_per_GPa": -36.7, "gap_slope_with_log_volume_eV": 1.29, "least_direct_gap_slope_with_log_volume_eV": 1.04, "hydrostatic_bulk_modulus_GPa": 35.3}, "structure": {"cell": {"a": 5.345, "b": 3.687, "c": 9.122, "beta": 97.41}, "sites": [["Zr", "2e", 0.2139, 0.25, 0.3357], ["Se", "2e", 0.7367, 0.25, 0.4409], ["S", "2e", 0.0201, 0.25, 0.8316], ["S", "2e", 0.6325, 0.25, 0.8355]], "relaxed_in": "r²SCAN+rVV10", "starting_structure": "a calculated one from the Open Quantum Materials Database"}, "ground_state": {"method": "r²SCAN+rVV10", "program": "dft", "energy_above_hull_meV_per_atom": 54, "band_gap_eV": 0.87, "magnetic_order": "none"}, "notes_on_the_results": {"notes": ["With 2% less and more volume (steps of 0.02 in ln V), and the shape and atoms relaxed, the pressure changes by +0.78 and −0.63 GPa, which is a bulk modulus of 35.3 GPa. Each 1% of volume changes a by 0.26%, b by 0.13% and c by 0.63%, and the angles too.", "The r²SCAN+rVV10 gap changes by −23 meV when squeezed and by +29 meV when stretched, so dE/d ln V is 1.29 eV and dE/dP is −36.7 meV per GPa.", "The least direct gap changes by −24 meV when squeezed and by +18 meV when stretched, so its dE/d ln V is 1.04 eV and its dE/dP is −29.5 meV per GPa.", "The remaining notes are on the crystal's structure and ground state.", "The crystal lies 54 meV per atom above another structure of this formula, one from our own calculations in space group P2_1/m too but with its atoms arranged differently.", "At its size, the gap in r²SCAN+rVV10 is typically 20 to 40% too narrow, by our tests, and can be under half the real one."]}, "run_times": {"this_property": ["r²SCAN+rVV10 relaxation in a fixed cell, 9 runs (8 atoms, 210 k-points): from 7 s (1 step) to 23 s (5 steps) on 16 vCPUs (AMD EPYC), summing to 2.1 min.", "r²SCAN+rVV10 single point with band energies, 3 runs (8 atoms, bands at 73 k-points): from 7 s to 8 s (both of those: 140 k-points) on 16 vCPUs (AMD EPYC), summing to 22 s.", "Together these used 40 vCPU-minutes."]}}